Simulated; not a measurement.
{"formula": "TaVO5", "space_group": "P2_1/c", "property": "lattice thermal conductivity", "of": {"temperature_K": 600}, "method": {"name": "the phonons' Boltzmann equation with three-phonon, four-phonon and isotope scattering, and wave-like tunnelling between branches, on forces from r²SCAN", "program": "The DFT code, phono3py 4.13 and FourPhonon 1.3, with our own scripts for the force constants", "known_error": "In our tests near 300 K, some in PBEsol, crystals that were too anharmonic for this method or had imaginary modes came out at 0.3 to 4 times the measured value."}, "notes": ["The crystal is taken as perfectly ordered, and any mixing of its elements on one kind of site, as in a solid solution, would usually lower the conductivity, and greatly if their masses differ widely.", "An element's sites are numbered in the order in which the structure lists them.", "Wavevectors q are in the reciprocal axes of the conventional cell.", "The values leave out spin–orbit coupling.", "The remaining notes are on the crystal's structure and ground state.", "In our tests on thirteen oxides of pentavalent V, the gap in r²SCAN was from 13% narrower than the measured one to 30% wider, and more often wider."], "caution": "Some of these results are doubtful; see the notes after them.", "values": {"conductivity_W_per_m_K": null}, "structure": {"cell": {"a": 13.778, "b": 5.53, "c": 13.901, "beta": 120.34}, "sites": [["Ta", "4e", 0.0587, 0.2472, 0.3578], ["Ta", "4e", 0.4413, 0.7486, 0.7991], ["V", "4e", 0.1544, 0.7406, 0.562], ["V", "4e", 0.3457, 0.2424, 0.9076], ["O", "4e", 0.0054, 0.5197, 0.2604], ["O", "4e", 0.0768, 0.7452, 0.1268], ["O", "4e", 0.1194, 0.5251, 0.9724], ["O", "4e", 0.128, 0.0237, 0.9925], ["O", "4e", 0.2045, 0.248, 0.3654], ["O", "4e", 0.2953, 0.7425, 0.1611], ["O", "4e", 0.3749, 0.522, 0.3669], ["O", "4e", 0.378, 0.0234, 0.3509], ["O", "4e", 0.423, 0.2371, 0.5499], ["O", "4e", 0.4971, 0.0192, 0.757]], "relaxed_in": "r²SCAN", "starting_structure": "a calculated one from the Materials Project"}, "ground_state": {"method": "r²SCAN", "program": "dft", "energy_above_hull_meV_per_atom": 0, "magnetic_order": "none"}, "notes_on_the_results": {"notes": ["The conductivity isn't settled, since at 600 K the calculated widths of its phonons are on average 18.7% of their frequencies, counting none as over 100%, and we trust this perturbation theory only up to 8%. Without four-phonon scattering, whose calculated rates are unsure once they are so high, the mean width would be 10.4%. The fitted force constants give no imaginary phonon.", "The solution itself came to 1.17 W/(m K), as a mean over directions. That and the figures below may be far off, and count as no values. In our tests, crystals that were too anharmonic mostly came out at 0.4 to 0.9 times their measured conductivities, but CuI at 4 times. The force constants were fitted to the forces in 70 randomly displaced supercells, with Born charges found by perturbation theory with r²SCAN.", "By direction, the solution came to 1.13 W/(m K) along a, 1.29 along b and 1.07 along c.", "The heat capacity is 2.30 MJ/(m³ K). In displacements as large as classical thermal motion's, the cubic forces are 20% of the harmonic ones. The strongest bonds set that figure, which says little of a loosely held atom. Over all the modes, most of which carry little heat, the phonons' widths are on average 18.7% of their frequencies, and would be 10.4% without four-phonon scattering. Four-phonon collisions make 40% of the scattering of those that carry the heat.", "Half of the heat is carried by phonons below 114 cm⁻¹, and nine tenths below 413, in a spectrum that reaches 1064 and whose widest gap runs from 438 to 637. Half is carried by free paths of over 0.32 nm, in modes that hold 7.4% of the heat capacity. Half is carried by phonons that are faster than 1.8 km/s, and half by those that live longer than 0.17 ps. These medians follow whichever modes still carry the heat, so more scattering can raise them.", "By frequency, in steps of 100 cm⁻¹ from zero, the shares of the heat are 45, 22, 13, 9, 2, 0 and 5%, with 4% above 700. By branch, counted from the lowest at each wavevector, the first 6 carry 5, 15, 3, 2, 2 and 2%, and the other 162 together 72%.", "These are the 8 modes with the largest shares of the heat on this mesh of 81 wavevectors, each with its number of equivalent wavevectors, its frequency, speed and lifetime, and their joint share: branch 2 at q = (0, 1/9, 0), ×2, 25 cm⁻¹, 3.8 km/s, 7.4 ps, 9.7%; branch 1 at q = (0, 1/9, 0), ×2, 19 cm⁻¹, 2.8 km/s, 3.3 ps, 2.4%; branch 2 at q = (1/3, 1/9, −1/3), ×4, 34 cm⁻¹, 3.1 km/s, 0.66 ps, 1.4%; branch 2 at q = (1/3, 1/9, 0), ×4, 34 cm⁻¹, 2.9 km/s, 0.36 ps, 0.7%; branch 2 at q = (0, 2/9, 1/3), ×4, 41 cm⁻¹, 2.3 km/s, 0.73 ps, 0.7%; branch 7 at q = (1/3, 1/9, −1/3), ×4, 48 cm⁻¹, 3.1 km/s, 0.27 ps, 0.6%; branch 3 at q = (0, 1/9, 0), ×2, 27 cm⁻¹, 4.8 km/s, 0.25 ps, 0.5%; branch 1 at q = (1/3, 0, −1/3), ×2, 23 cm⁻¹, 2.3 km/s, 0.67 ps, 0.5%. The modes nearest Γ also stand for the longer waves that the mesh misses, so their shares, and those of the lowest frequencies, depend on the mesh. The four-phonon rates are sampled at random, so the lifetime and share of a mode that is scattered mostly that way can be far off.", "It would be 17% higher without four-phonon scattering, the same with one isotope of each element, and 1% lower by relaxation times, which treat every collision as resisting the flow. Tunnelling between modes gives 85% of it, or 0.99 W/(m K), which is left out of the shares of the heat above. In grains of 100 nm, whose walls scatter every phonon, it is 1.16 W/(m K), or 99% as much. That includes 0.99 W/(m K) of tunnelling, which was calculated again with the walls' scattering added to the modes' widths. Of the heat in those grains, tunnelling aside, half is carried below 121 cm⁻¹ and nine tenths below 420, and the lowest three branches carry 20%. With tunnelling, the conductivity within such a grain is 1.13 W/(m K) along a, 1.28 along b and 1.07 along c. Tunnelling isn't calculated again for the mean values without four-phonon scattering and with one isotope of each element, but is held at 0.99 W/(m K).", "By the fitted force constants, the lowest optical mode at Γ is 36 cm⁻¹, with 45% of its kinetic energy on O (11% on O3 and 11% on O8), 38% on Ta (20% on Ta1 and 17% on Ta2) and 17% on V; and the lowest mode of the waves that double the cell, at q = (0, 0, 1/2), is 27 cm⁻¹, with 47% of its kinetic energy on Ta (36% on Ta2 and 11% on Ta1), 41% on O and 12% on V. Under 40 cm⁻¹ the fit can be off by tens of cm⁻¹, and can hide a weak instability. A mode can be low because its atoms are heavy, so these shares needn't show which atom is held most loosely.", "At 600 K its phonons are strongly damped. Heat then also shifts their frequencies, which is left out, and can change the value by a third or more.", "A separate calculation of its harmonic spectrum, by frozen waves, found no imaginary mode at its own wavevectors."]}, "run_times": {"this_property": ["Drawing of randomly displaced supercells: 10 s on 4 vCPUs (AMD EPYC).", "r²SCAN single point, 74 runs: from 13 s (168 atoms, 1 k-point) to 1.8 min (280 atoms, 3 k-points) on 16 vCPUs, summing to 48 min.", "r²SCAN DFPT permittivity and Born charges with their ground state (56 atoms, 16 k-points, further k-points of its own for the field's response): 1.9 min on 16 vCPUs (AMD EPYC).", "phono3py and FourPhonon, phonon Boltzmann transport with three-phonon scattering and randomly sampled four-phonon processes, after a fit of force constants to given forces (56 atoms, 81 three-phonon q-points): 26 min on 32 vCPUs (Intel Xeon).", "Together these used 27 vCPU-hours."]}}